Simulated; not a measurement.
{"formula": "Ba2PtIrN2", "space_group": "Pmmm", "property": "electric field gradients and quadrupole couplings", "method": {"name": "r²SCAN", "program": "dft", "known_error": "These runs use's own PAW data, which differ from the ground state's."}, "notes": ["The gradients are for atoms at rest. Vzz is the tensor's principal value of largest size. A coupling is the size of eQVzz/h, for the isotope's tabulated quadrupole moment Q (Stone, IAEA, INDC(NDS)-0833, 2021). A site's number counts its element's sites in the structure's order.", "Spin–orbit coupling is left out, which can move the gradients at and beside Pt and Ir. In our tests it moved some heavy elements' by next to nothing, and Bi's in Bi₂Se₃ by over half."], "caution": "Some of these results are doubtful; see the notes after them.", "structure": {"cell": {"a": 3.786, "b": 3.844, "c": 8.588}, "sites": [["Ba", "2q", 0, 0, 0.2539], ["Pt", "1f", 0.5, 0.5, 0], ["Ir", "1h", 0.5, 0.5, 0.5], ["N", "1b", 0.5, 0, 0], ["N", "1g", 0, 0.5, 0.5]], "relaxed_in": "r²SCAN", "starting_structure": "a calculated one from the Open Quantum Materials Database"}, "values": {"sites": {"Ba": {"Vzz_1e21_V_per_m2": -15.3, "asymmetry": 0.01, "isotope": "137Ba", "quadrupole_coupling_size_MHz": 87.3, "highest_NQR_line_MHz": 43.7}, "Pt": {"Vzz_1e21_V_per_m2": null}, "Ir": {"Vzz_1e21_V_per_m2": -55.3, "asymmetry": 0.08, "Vzz_axis": "along a (towards a neighbouring N)", "isotope": "191Ir", "quadrupole_coupling_size_MHz": 1091, "highest_NQR_line_MHz": 546}, "N1": {"Vzz_1e21_V_per_m2": -1.01, "asymmetry": 0.15, "isotope": "14N", "quadrupole_coupling_size_MHz": 0.499, "highest_NQR_line_MHz": 0.393}, "N2": {"Vzz_1e21_V_per_m2": -4.3, "asymmetry": 0.09, "isotope": "14N", "quadrupole_coupling_size_MHz": 2.12, "highest_NQR_line_MHz": 1.64}}}, "ground_state": {"method": "r²SCAN", "program": "dft", "energy_above_hull_meV_per_atom": 57, "magnetic_order": "none"}, "notes_on_the_results": {"notes": ["In 10²¹ V/m², Vzz comes out as −45.2 (asymmetry 0.01) at Pt. That isn't given as a value, since it's what is left of large parts that cancel, on which our codes have disagreed.", "By Löwdin's projections in the DFT code, Ir's d orbitals hold 7.77 electrons, and dxy + dx²−y² − (dxz + dyz)/2 − dz² is +0.99, with z along the axis of Vzz. These counts move charge from anions to cations, so they compare only between sites with like neighbours, and to about 0.03 electron. A positive imbalance makes Vzz more positive, but uneven p orbitals, which aren't counted, often outweigh it.", "The gradient at Ir is less sure than the known error says.", "At Ba, N1 and N2, a coarser mesh of k-points may change the gradient by up to a quarter, or by 0.04 × 10²¹ V/m² where it is small.", "The remaining notes are on the crystal's structure and ground state.", "The crystal lies 57 meV per atom above another structure of this formula, one from our own calculations in space group I4/mmm."]}, "run_times": {"this_property": ["r²SCAN single point with electric field gradients (6 atoms, 3,136 k-points): 97 s on 4 vCPUs (Intel Xeon).", "r²SCAN single point with electric field gradients on a coarser k-mesh as a check (6 atoms, 1,440 k-points): 59 s on 4 vCPUs (Intel Xeon).", "r²SCAN single point (6 atoms, 648 k-points): 20 s on 4 vCPUs (AMD EPYC).", "Together these used 12 vCPU-minutes."]}}